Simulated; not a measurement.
{"formula": "Rb3KCu2Sb2", "space_group": "Pm", "property": "band gap", "method": {"name": "HSE06, without phonons or spin–orbit coupling, but for the values that name the coupling", "program": "dft", "known_error": "In our tests on 80 compounds of Cu or Ag, HSE06 missed the measured gap by 0.35 eV on average, and was usually too narrow."}, "notes": ["The change that spin–orbit coupling makes to the gap is from HSE06 made self-consistent with it.", "Coordinates of k are in the reciprocal axes of the conventional cell."], "values": {"band_gap_eV": 1.83, "gap_type": "indirect", "valence_top_at": "zone-boundary point k = (0.5, 0, −0.5)", "conduction_bottom_at": "Γ", "least_direct_gap_eV": 1.87, "least_direct_gap_at": "Γ", "band_gap_with_spin_orbit_eV": 1.82, "least_direct_gap_with_spin_orbit_eV": 1.86}, "structure": {"cell": {"a": 6.459, "b": 6.411, "c": 6.972, "beta": 108.09}, "sites": [["Rb", "1a", 0, 0, 0], ["Rb", "1a", 0.3469, 0, 0.6776], ["Rb", "1b", 0.0503, 0.5, 0.3326], ["K", "1b", 0.7116, 0.5, 0.6551], ["Cu", "2c", 0.5239, 0.246, 0.1709], ["Sb", "1a", 0.7591, 0, 0.4209], ["Sb", "1b", 0.3034, 0.5, 0.9189]], "relaxed_in": "r²SCAN+rVV10", "starting_structure": "a calculated one from the Open Quantum Materials Database"}, "ground_state": {"method": "r²SCAN+rVV10", "program": "dft", "energy_above_hull_meV_per_atom": 43, "band_gap_eV": 1.37, "band_gap_with_spin_orbit_eV": 1.37, "magnetic_order": "none"}, "run_times": {"this_property": ["HSE06 single point with band energies, 2 runs (8 atoms): 6 s (20 k-points, bands at 1 k-point) and 35 s (72 k-points, bands at 5 k-points) on 16 vCPUs.", "HSE06+SOC single point with band energies (8 atoms, 20 k-points, bands at 1 k-point): 92 s on 16 vCPUs (Intel Xeon).", "Together these used 35 vCPU-minutes."]}}